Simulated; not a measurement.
{"film": "amorphous In–Ga–Zn oxide (In:Ga:Zn = 2:1:2)", "defect": "one added H", "method": "Plane-wave PAW DFT in VASP 6.6.1, with the potentials In_d, Ga_d_GW, Zn, O and H, at 450 eV, in a periodic amorphous cell of about 72 metal atoms, made self-consistent at the one k-point (¼, ¼, ¼). Each run begins with a rough one in PBEsol, which in a charged cell gives a BRMIX warning, as it starts from neutral atoms. Every run is a single point at a structure that r²SCAN relaxed in our DFT code, in a cell that a learned potential had quenched. A defect's structure is a minimum from a search about one site. It needn't be the lowest there, nor its charge the stable one. The cell has one defect for about 100 O, and a uniform background cancels any charge. Its O are matched to the perfect film's by the least movement, which also names any vacant site, and a distance from the defect is from the nearest of that site and its H. r²SCAN and LAK are meta-GGAs, and HSE06 is a screened hybrid. A quadrupole coupling, as NMR sees it, is C_Q = eQV_zz/h, where V_zz is the largest principal value in size of the electric field gradient at the nucleus, with the atoms at rest and no spin. η is that tensor's asymmetry, from 0 to 1, and near 1 the sign of C_Q means little. Q is 2.85783 for ²H, −25.58 for ¹⁷O, 772 for ¹¹⁵In, 107 for ⁷¹Ga and 122 for ⁶⁷Zn, in mb (Pyykkö, Mol. Phys. 116, 1328, 2018), the last good to 8%. The cores are frozen, so their polarisation is left out. The atoms described are any H, any hydroxyl's O, the nearest metal to any H on metal and, where electrons are trapped, the nearby metal or pair of metals whose spheres gain most s electrons in r²SCAN. Beside an H, those must also match the metals that hold the electrons in our DFT code. If that leaves no O or no metal, the most changed one is added, which is that within 4 Å whose 1s level the defect moves most, up or down. In, Ga and Zn count as bonded to O within 2.65, 2.35 and 2.5 Å, and to H within 2.45, 2.2 and 2.25, and H to O within 1.3.", "film's_making": "The film is modelled by 7 cubic, periodic and stoichiometric cells of 161 atoms, with no surface and no hydrogen of their own. A learned potential cooled each from a melt, at 10 K/ps from 1,900 to 700 K, at no pressure. 1 more of this film's cells was dropped for beginning to crystallise. r²SCAN relaxed the cells to zero pressure, though a cube keeps a shear stress of about 1 GPa, and aged them: it put a vacancy (neutral, and +2) or a proton at each O, or a hydride beside each metal atom, relaxed, undid that and relaxed again, and kept any form that was over 0.04 eV lower with no O–O or metal–metal bond. A wider search can still find lower ones. A sputtered or ALD film isn't made so, and its structure may differ.", "known_errors": "Against PySCF's r²SCAN with all electrons in 11 small molecules, the gradients at In, Ga and Zn were on average 10 to 12% too small with the usual potentials, and 2 to 4% with semicore ones, which free the next s and p shells. With either they were about 4% too small at O, and 3% too large at H. In four cells of amorphous InGaZnO₄, semicore potentials raised In's by 10%, Ga's by 9% and Zn's by 4%. No value here is corrected for that. In five defects' cells with the usual potentials, a cutoff of 600 eV or four k-points moved an element's in r²SCAN by under 1% on average. No larger cell was tried, and no second code has repeated a film.", "lab_check": "Against seven measured couplings of Zn, Ga and O in crystalline oxides and hydroxides, r²SCAN's median miss was 20%, which misses our bar of 15%, LAK's 20% and HSE06's 18%. r²SCAN's were 20 to 26% too small at three Ga, 43% at the one Zn, and up to 17% too large at three O. With semicore potentials, which we tried afterwards, its median miss was 18%. We found none at In or H, or in a film.", "series": "Quadrupole couplings: added H atoms in amorphous In–Ga–Zn oxide (In:Ga:Zn = 2:1:2)", "cell": {"name": "cell 4, site 157", "atoms_with_no_defect": "In28 Ga14 Zn28 O91", "side_Å": 12.72, "film's_density_g/cm³": 6.03}, "charge": "+1", "hydrogen_is": "a hydroxyl", "atoms_within_4_Å_of_the_defect_or_described_below,_by_their_numbers_in_this_cell,_xyz_in_Å": "H 161: 0.00 0.00 0.00; O 145: 0.97 0.14 -0.18; O 87: -1.71 0.16 0.60; In 18: 0.82 2.05 1.16; Ga 29: -2.42 -1.20 -0.42; In 26: 2.22 -0.75 1.41; O 81: -0.73 2.73 -0.12; O 117: 0.93 0.62 2.63; In 10: 1.59 -0.20 -2.38; Ga 32: 0.38 -2.85 -0.54; O 149: -1.36 -2.68 -0.12; Ga 41: -2.45 1.76 -0.04; O 109: 1.12 -2.64 1.22; O 82: 1.35 -2.29 -1.96; O 75: 1.33 1.91 -2.54; O 102: -2.19 1.77 -2.09; O 134: -0.42 -0.40 -3.47; O 157: -2.87 -0.91 -2.10; Zn 61: -0.62 -2.97 2.24; In 19: -0.35 3.05 -2.22; Zn 57: -2.97 -0.88 2.27; Zn 47: -0.63 0.16 3.81; O 156: 3.62 1.09 0.98; O 150: -1.43 -1.57 3.31", "nuclei": [{"nucleus": "²H of atom 161", "is": "a hydroxyl's H", "neighbours_(and_how_many_O_each_metal_has)": "nearest O at 0.993 and 1.82 Å; its O has In at 2.21 Å (6 O), In at 2.32 Å (6 O), In at 2.34 Å (5 O)", "C_Q_MHz": {"r²SCAN": 0.216, "LAK": 0.215, "HSE06": 0.217}, "η": {"r²SCAN": 0.05, "LAK": 0.05, "HSE06": 0.05}}, {"nucleus": "¹⁷O of atom 145", "is": "a hydroxyl's O", "neighbours_(and_how_many_O_each_metal_has)": "In at 2.21 Å (6 O), In at 2.32 Å (6 O), In at 2.34 Å (5 O); H at 0.993 Å", "from_the_defect_Å": 0.99, "in_the_perfect_film": "In at 2.14 Å (5 O), In at 2.15 Å (6 O), In at 2.18 Å (6 O), Ga at 2.28 Å (5 O)", "moved_from_there_Å": 0.5, "in_the_perfect_film_in_r²SCAN": {"C_Q_MHz": 3.03, "η": 0.32}, "C_Q_MHz": {"r²SCAN": -5.0, "LAK": -5.32, "HSE06": -4.97}, "η": {"r²SCAN": 0.51, "LAK": 0.44, "HSE06": 0.54}}, {"nucleus": "¹¹⁵In of atom 26", "is": "the most changed metal within 4 Å", "neighbours": "O at 2.10, 2.12, 2.20, 2.21, 2.24 and 2.35 Å; nearest metal In at 3.14 Å", "from_the_defect_Å": 2.74, "in_the_perfect_film": "O at 2.11, 2.12, 2.18, 2.21, 2.25 and 2.28 Å; nearest metal In at 3.03 Å", "moved_from_there_Å": 0.12, "in_the_perfect_film_in_r²SCAN": {"C_Q_MHz": 147, "η": 0.74}, "C_Q_MHz": {"r²SCAN": 177, "LAK": 173, "HSE06": 183}, "η": {"r²SCAN": 0.31, "LAK": 0.32, "HSE06": 0.34}}], "other_atoms_within_4_Å": {"columns": "the atom (and its neighbours), its distance from the defect in Å, C_Q in MHz in the perfect film in r²SCAN, the same here in r²SCAN, LAK and HSE06, and η here in r²SCAN", "rows": ["O 87 (Ga2Zn, was InGa2) 1.82 3.07 2.42 2.31 2.52 0.68", "In 18 (5 O) 2.50 -210 -302 -301 -320 0.83", "Ga 29 (4 O) 2.73 -15.6 -18.0 -18.0 -18.8 0.42", "O 81 (In2GaZn) 2.83 1.30 -2.41 -2.29 -2.55 0.48", "O 117 (In2Zn2) 2.86 3.27 -2.72 -2.45 -2.93 0.84", "In 10 (6 O) 2.87 155 -186 -184 -197 0.46", "Ga 32 (4 O, was 5 O) 2.93 -22.0 -22.8 -22.9 -24.0 0.61", "O 149 (Ga2Zn2) 3.01 3.09 3.80 3.55 3.96 0.72", "Ga 41 (5 O) 3.02 -20.2 -16.0 -16.2 -16.7 0.39", "O 109 (In2GaZn) 3.12 0.88 0.94 0.89 1.07 0.62", "O 82 (InGaZn, was InGaZn2) 3.30 2.71 4.89 4.65 5.07 0.57", "O 75 (In2Zn) 3.45 -5.37 -4.75 -4.44 -5.06 0.75", "O 102 (In2Ga2) 3.51 2.41 -2.17 -2.13 -2.17 0.83", "O 134 (In2GaZn) 3.52 -2.76 -1.97 -1.83 -2.08 0.79", "O 157 (InGa2) 3.67 4.41 4.44 4.08 4.68 0.64", "Zn 61 (5 O) 3.77 20.1 26.4 27.0 26.7 0.53", "In 19 (5 O) 3.79 -190 -157 -155 -168 0.68", "Zn 57 (5 O, was 4 O) 3.84 21.1 16.3 16.8 16.9 0.50", "Zn 47 (4 O) 3.87 14.3 14.9 15.2 15.4 0.86", "O 156 (In3Zn) 3.91 3.75 3.61 3.47 3.73 0.57", "O 150 (Zn3) 3.94 3.79 3.72 3.46 3.87 0.43"]}, "run_times": ["r²SCAN ground state, with core levels and field gradients, in VASP, 2 runs (161 to 162 atoms): 602 to 863 s each on 16 vCPUs (AMD EPYC, Intel Xeon).", "LAK ground state, with core levels and field gradients, in VASP (162 atoms): 984 s on 16 vCPUs (Intel Xeon).", "HSE06 ground state, with core levels and field gradients, in VASP (162 atoms): 4,580 s on 16 vCPUs (Intel Xeon)."]}